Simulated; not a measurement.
{"material": "amorphous SiO₂/largely crystalline HfO₂ with an oxide layer of 50% Dy and 50% Pa", "family": "dipole layers between amorphous silica and largely crystalline hafnia", "design": {"dopant": "Dy", "codopant": "Pa", "share": 50}, "added_cations_1e14_per_cm2": {"Dy": 3.63, "Pa": 3.63}, "method": "Learned potentials made this structure. NEP89 quenched the two films, and PET-MAD relaxed them, and then, with every mass set to 25 u, melted the middle of the stack at 5000 K, held it at 3200 K for 4.5 ps, cooled it to 1400 K in 9 ps and then to 100 K, and relaxed it. r²SCAN in our DFT code at 500 eV (PAW, Γ point, dipole correction) then relaxed it for up to 12 steps, towards 0.12 eV/Å. Atoms tagged 0 stayed where the potentials put them, and those tagged 2 moved as one body. The undoped stacks' and crystalline oxides' values were calculated beforehand in our DFT code, with the same PAW files. A threshold shift is the vacuum step of a blank, which is the same stack with a layer of HfO₂, less this stack's. The learned potential is poor for open 4f shells, so it melted Y in place of Dy, and only the DFT relaxation tells the two apart. There Dy is trivalent, with its 4f electrons held in the core, so their levels are left out of the gap.", "check_against_measurements": "This method missed its check: for six elements, differences between mean shifts were 0.32 V off, where 0.25 was allowed and predicting no change gives 0.44. That supports a large change's direction, and not its size. The other quantities are unchecked. Measured with Dy alone, in other stacks: about −0.25 V from a 1 nm cap, of which an unknown share reached the interface (Van Elshocht et al., Journal of Vacuum Science and Technology B 27, 209, 2009). No measured shift was compared for Pa.", "limits": "There is no silicon channel, gate metal or fixed charge, and the layer was put at the interface by hand. The potentials have no explicit long-range electrostatics. PET-MAD's energies favour large dipoles more than r²SCAN's do, so it probably exaggerates differences between layers. The slab's free faces can set its gap. The melt's height is fixed by an assumed volume for each oxide, which the added thickness mostly repeats.", "note": "This is one small glass. Its step scatters from glass to glass by 0.6 to 1.2 V, depending on the layer, so only the mean of many is a prediction. A state's shares are as our DFT code divides it among the atoms, and another division would give other shares.", "caution": "Some of these results are doubtful; see the notes after them.", "zero_of_the_shifts": "The blank only adds HfO₂ to HfO₂, which should shift nothing, yet its vacuum step lies 0.26 ± 0.05 V from that of the stack with no layer, for an unknown cause. So the zero of these shifts is unsure by about that much, and those from the blank were mostly more negative than the measured ones. This layer's mean shift is negative from the blank and positive from the stack with no layer, so the calculation doesn't show which way it moves a threshold.", "threshold_shift_of_all_cells_V": {"mean": -0.192, "standard_error": 0.068, "cells": 128, "mean_from_the_stack_with_no_layer": 0.073}, "r2SCAN": {"vacuum_step_hafnia_less_silica_eV": -0.656, "slab_gap_eV": 2.815, "highest_filled_state_shares": {"O": 0.95, "Si": 0.0, "Hf": 0.04, "Dy": 0.0, "Pa": 0.0}, "lowest_empty_state_shares": {"O": 0.1, "Si": 0.0, "Hf": 0.01, "Dy": 0.0, "Pa": 0.89}, "threshold_shift_V": -0.952, "largest_force_left_eV_per_angstrom": 1.204, "dopants": {"Dy": {"effective_coordination_number": 5.57, "oxygen_bond_angstrom": 2.278, "share_of_its_oxygens_on_Si": 0.24, "share_of_its_oxygens_on_Hf": 0.71}, "Pa": {"effective_coordination_number": 5.15, "oxygen_bond_angstrom": 2.168, "share_of_its_oxygens_on_Si": 0.25, "share_of_its_oxygens_on_Hf": 0.6}}, "Si_O_Si_bridges": 44, "oxygens_on_one_Si": 8, "O_O_bonds": 0}, "structure_from_the_learned_potentials": {"cell_angstrom": [10.5, 10.5, 29.0], "elements": "O O O Si O Si O Si O O O Si Si O Si O Si O O Si O O O Si Si O O O Si Si O Si O Si O Si O Si O Si O O Si O Si O O O O Si O O O O O O O O O O Si O Si O Si O O O O O Si O Hf Hf O Hf O O O O O O Hf O Hf Hf O Hf O Hf O O O O O Hf Hf Hf O O Hf O Hf O O O O Hf Hf O O O Hf O O O Hf O O Hf O O O Hf O O O O O O Hf O Hf O O O Hf O O Hf O O Hf O O O Dy Dy O O Pa Pa O O O O O Dy Dy O O Pa O O Pa O O O", "tags": "111010011010001111101001000000111001010101100100101101010011110010001110222112122122121111221112111212121121212122121122212221212111212212121221111111111111111111111111", "positions_angstrom": [[2.924, 5.671, 9.787], [4.643, 1.957, 11.698], [4.424, 0.33, 9.579], [3.048, 6.274, 8.278], [6.124, 6.33, 9.81], [3.704, 4.766, 5.813], [3.866, 1.414, 7.323], [4.535, 0.478, 11.189], [2.842, 7.16, 15.602], [5.513, 8.206, 5.198], [5.973, 10.344, 15.91], [8.765, 9.824, 6.131], [5.03, 0.634, 8.14], [2.208, 0.648, 5.374], [2.211, 9.098, 11.413], [5.861, 7.794, 12.03], [5.684, 7.462, 8.781], [9.443, 0.498, 11.96], [8.449, 1.549, 9.685], [8.962, 6.721, 6.322], [4.609, 8.948, 14.095], [8.94, 5.704, 7.602], [10.147, 10.12, 5.286], [4.487, 7.747, 12.963], [7.987, 1.631, 8.117], [7.657, 6.452, 5.351], [0.04, 3.918, 8.759], [5.44, 9.821, 7.248], [5.764, 9.775, 5.641], [8.961, 4.293, 8.398], [3.166, 10.35, 11.83], [6.662, 8.902, 11.138], [0.972, 1.317, 9.137], [3.611, 1.467, 5.723], [2.461, 5.691, 5.21], [5.936, 8.908, 15.145], [8.666, 0.412, 7.32], [8.852, 1.928, 11.228], [1.766, 6.825, 7.457], [0.936, 10.196, 8.956], [6.324, 6.992, 7.395], [7.895, 4.4, 9.646], [3.507, 4.328, 10.567], [6.371, 1.542, 8.19], [6.106, 6.777, 5.79], [0.613, 8.973, 11.874], [8.414, 3.063, 7.468], [5.112, 5.533, 5.387], [2.042, 9.31, 9.793], [1.471, 6.856, 5.848], [6.331, 8.75, 9.545], [10.019, 9.692, 9.62], [4.819, 0.511, 5.046], [4.792, 6.368, 13.761], [8.879, 8.308, 6.727], [5.112, 4.029, 10.056], [3.632, 4.993, 7.433], [3.628, 3.132, 5.4], [3.099, 7.87, 12.082], [10.278, 2.756, 11.068], [9.714, 9.555, 11.206], [7.291, 8.487, 14.393], [1.202, 9.896, 5.793], [1.726, 8.403, 5.313], [6.496, 4.886, 10.354], [1.096, 9.805, 7.397], [4.09, 7.516, 8.476], [7.354, 10.024, 5.314], [7.703, 2.467, 12.175], [2.321, 3.252, 10.153], [0.8, 2.828, 9.782], [10.402, 6.494, 5.58], [4.064, 9.401, 23.52], [9.321, 9.396, 23.532], [5.21, 0.648, 23.954], [3.107, 9.37, 19.795], [1.665, 4.144, 20.259], [0.284, 2.396, 22.135], [4.219, 9.33, 17.949], [5.536, 5.9, 22.135], [5.207, 4.151, 23.949], [6.929, 7.605, 20.263], [4.06, 5.898, 23.519], [8.066, 2.396, 21.949], [0.29, 0.665, 18.671], [1.402, 0.648, 22.417], [0.567, 7.958, 16.542], [0.307, 7.689, 18.612], [6.373, 4.879, 15.267], [8.293, 5.897, 19.824], [0.287, 9.398, 22.137], [8.062, 5.9, 21.948], [1.679, 0.696, 20.252], [3.085, 0.751, 16.197], [1.763, 2.437, 18.256], [1.396, 7.647, 22.413], [5.667, 4.118, 18.652], [3.097, 2.375, 19.799], [7.064, 5.606, 18.199], [2.77, 0.653, 23.893], [2.055, 2.593, 16.123], [10.464, 7.642, 23.947], [3.015, 5.894, 19.752], [5.206, 7.648, 23.95], [9.39, 7.61, 20.052], [6.899, 0.723, 20.232], [8.025, 0.648, 23.91], [4.386, 5.837, 15.729], [4.061, 2.398, 23.522], [4.2, 0.629, 19.785], [2.809, 5.895, 21.93], [1.628, 7.636, 20.24], [1.398, 4.146, 22.415], [2.815, 9.409, 21.932], [1.696, 9.435, 18.344], [5.542, 9.401, 22.14], [8.217, 2.356, 19.842], [1.674, 5.902, 18.224], [2.767, 4.149, 23.888], [9.318, 2.394, 23.532], [0.282, 5.895, 22.132], [0.996, 9.824, 14.401], [8.021, 7.649, 23.905], [6.652, 4.149, 22.431], [10.463, 4.145, 23.949], [5.586, 7.614, 16.133], [2.814, 2.396, 21.931], [1.072, 2.216, 14.445], [2.767, 7.65, 23.882], [0.484, 0.676, 16.575], [8.223, 9.443, 19.851], [4.123, 7.583, 19.888], [9.316, 5.894, 23.531], [9.179, 5.637, 14.956], [8.02, 4.147, 23.905], [8.07, 9.406, 21.949], [0.346, 4.133, 18.678], [10.468, 0.645, 23.952], [4.17, 4.176, 20.036], [6.656, 0.649, 22.434], [8.724, 2.157, 15.239], [5.541, 2.398, 22.141], [6.651, 7.649, 22.432], [2.924, 4.389, 15.688], [9.669, 2.41, 18.371], [9.678, 9.445, 18.396], [5.724, 7.585, 18.365], [7.357, 6.359, 13.883], [9.402, 0.67, 20.171], [4.454, 5.669, 17.874], [2.221, 9.35, 16.076], [5.557, 3.33, 13.027], [0.382, 3.907, 16.587], [5.032, 2.419, 14.561], [3.73, 4.42, 12.148], [7.003, 2.602, 18.079], [9.696, 5.853, 18.159], [0.921, 5.903, 15.852], [8.389, 4.135, 16.268], [6.759, 5.021, 11.969], [5.972, 10.288, 11.598], [10.044, 0.834, 14.609], [8.288, 8.745, 11.398], [4.403, 2.537, 18.057], [5.524, 0.606, 17.868], [9.378, 4.174, 20.109], [6.851, 4.093, 20.312], [6.909, 9.487, 18.292]]}, "structure_after_r2SCAN": {"cell_angstrom": [10.5, 10.5, 29.0], "elements": "O O O Si O Si O Si O O O Si Si O Si O Si O O Si O O O Si Si O O O Si Si O Si O Si O Si O Si O Si O O Si O Si O O O O Si O O O O O O O O O O Si O Si O Si O O O O O Si O Hf Hf O Hf O O O O O O Hf O Hf Hf O Hf O Hf O O O O O Hf Hf Hf O O Hf O Hf O O O O Hf Hf O O O Hf O O O Hf O O Hf O O O Hf O O O O O O Hf O Hf O O O Hf O O Hf O O Hf O O O Dy Dy O O Pa Pa O O O O O Dy Dy O O Pa O O Pa O O O", "tags": "111010011010001111101001000000111001010101100100101101010011110010001110222112122122121111221112111212121121212122121122212221212111212212121221111111111111111111111111", "positions_angstrom": [[2.854, 5.644, 9.748], [4.812, 1.908, 12.085], [4.507, 0.502, 9.653], [3.048, 6.274, 8.278], [6.034, 6.207, 9.809], [3.704, 4.766, 5.813], [3.866, 1.414, 7.323], [4.606, 0.536, 11.28], [2.198, 7.645, 15.332], [5.513, 8.206, 5.198], [5.392, 10.581, 15.592], [8.765, 9.824, 6.131], [5.03, 0.634, 8.14], [2.208, 0.648, 5.374], [2.247, 9.154, 11.277], [5.88, 7.695, 11.971], [5.679, 7.387, 8.795], [9.564, 0.383, 11.778], [8.462, 1.602, 9.694], [8.962, 6.721, 6.322], [4.412, 9.004, 13.747], [8.94, 5.704, 7.602], [10.147, 10.12, 5.286], [4.394, 7.75, 12.731], [7.987, 1.631, 8.117], [7.657, 6.452, 5.351], [0.04, 3.918, 8.759], [5.44, 9.821, 7.248], [5.764, 9.775, 5.641], [8.961, 4.293, 8.398], [3.162, 10.411, 11.782], [6.7, 8.846, 11.117], [0.863, 1.314, 8.974], [3.611, 1.467, 5.723], [2.461, 5.691, 5.21], [5.561, 9.093, 14.952], [8.666, 0.412, 7.32], [9.094, 1.859, 11.177], [1.766, 6.825, 7.457], [0.889, 10.201, 8.909], [6.324, 6.992, 7.395], [7.855, 4.373, 9.649], [3.456, 4.265, 10.39], [6.371, 1.542, 8.19], [6.106, 6.777, 5.79], [0.69, 8.857, 11.763], [8.414, 3.063, 7.468], [5.112, 5.533, 5.387], [2.092, 9.446, 9.694], [1.471, 6.856, 5.848], [6.35, 8.665, 9.54], [10.019, 9.57, 9.543], [4.819, 0.511, 5.046], [4.442, 6.392, 13.62], [8.879, 8.308, 6.727], [5.02, 3.912, 9.949], [3.632, 4.993, 7.433], [3.628, 3.132, 5.4], [3.158, 7.867, 11.692], [10.494, 2.689, 11.016], [9.77, 9.419, 11.138], [6.954, 8.59, 14.367], [1.202, 9.896, 5.793], [1.726, 8.403, 5.313], [6.398, 4.742, 10.346], [1.096, 9.805, 7.397], [4.09, 7.516, 8.476], [7.354, 10.024, 5.314], [8.305, 2.383, 12.434], [2.401, 3.134, 9.898], [0.85, 2.79, 9.648], [10.402, 6.494, 5.58], [3.326, 9.713, 23.273], [8.583, 9.708, 23.285], [4.473, 0.96, 23.707], [2.36, 9.691, 19.559], [0.961, 4.434, 20.02], [-0.453, 2.708, 21.888], [3.461, 9.575, 17.676], [4.798, 6.212, 21.888], [4.469, 4.463, 23.702], [6.206, 7.923, 20.018], [3.322, 6.21, 23.272], [7.329, 2.709, 21.702], [-0.46, 0.99, 18.41], [0.664, 0.96, 22.17], [-0.15, 8.251, 16.334], [-0.448, 7.992, 18.396], [6.086, 4.806, 14.875], [7.567, 6.174, 19.578], [-0.45, 9.71, 21.89], [7.324, 6.212, 21.701], [0.954, 1.0, 20.008], [2.584, 1.031, 16.145], [1.019, 2.692, 18.023], [0.659, 7.959, 22.166], [4.928, 4.429, 18.38], [2.352, 2.705, 19.55], [6.335, 5.886, 17.943], [2.033, 0.965, 23.645], [1.812, 3.023, 15.958], [9.726, 7.955, 23.7], [2.296, 6.223, 19.543], [4.469, 7.961, 23.703], [8.647, 7.891, 19.815], [6.191, 1.024, 20.074], [7.287, 0.961, 23.663], [3.59, 6.406, 15.564], [3.324, 2.71, 23.274], [3.46, 0.978, 19.396], [2.072, 6.207, 21.683], [0.901, 7.972, 20.001], [0.66, 4.458, 22.167], [2.078, 9.721, 21.685], [0.933, 9.746, 18.131], [4.804, 9.713, 21.893], [7.436, 2.649, 19.596], [0.959, 6.229, 18.029], [2.029, 4.462, 23.641], [8.581, 2.706, 23.284], [-0.456, 6.207, 21.884], [0.387, 10.22, 14.157], [7.284, 7.961, 23.658], [5.914, 4.461, 22.184], [9.726, 4.457, 23.702], [5.057, 7.877, 15.954], [2.076, 2.708, 21.684], [0.683, 2.572, 14.385], [2.03, 7.962, 23.635], [-0.239, 0.82, 16.33], [7.447, 9.783, 19.604], [3.396, 7.915, 19.688], [8.578, 6.206, 23.284], [8.736, 5.795, 14.785], [7.283, 4.46, 23.658], [7.333, 9.718, 21.702], [-0.344, 4.431, 18.458], [9.73, 0.958, 23.705], [3.454, 4.499, 19.778], [5.918, 0.962, 22.187], [8.03, 2.428, 15.215], [4.803, 2.711, 21.894], [5.914, 7.962, 22.185], [2.209, 4.951, 15.472], [8.882, 2.756, 18.069], [8.918, 9.744, 18.18], [5.01, 7.92, 18.184], [7.062, 6.482, 13.716], [8.673, 1.01, 19.896], [3.728, 6.047, 17.627], [1.354, 9.734, 15.894], [4.937, 3.634, 13.362], [-0.172, 4.212, 16.412], [3.754, 3.068, 14.768], [3.475, 4.389, 11.998], [6.145, 2.829, 17.867], [8.978, 6.124, 17.915], [0.265, 6.199, 15.653], [7.883, 4.328, 16.207], [6.473, 4.779, 11.989], [6.01, 10.218, 11.591], [9.477, 1.399, 14.322], [8.321, 8.644, 11.384], [3.525, 3.002, 17.666], [4.648, 0.884, 17.464], [8.654, 4.463, 19.865], [6.11, 4.4, 20.05], [6.085, 9.877, 18.088]]}, "notes_on_the_results": {"known_limit": "Where our DFT code holds a lanthanide's 4f shell in the core, it uses pslibrary's PAW files with an added f projector. That projector was set by agreement with VASP, so a repeat in VASP isn't wholly independent. "}, "run_times": ["melt and quench of 2 cells with the learned potential PET-MAD, 64 runs (168 atoms): 2,068 to 5,717 s each on 4 vCPUs (AMD EPYC, Intel Xeon).", "r²SCAN relaxation in our DFT code, 128 runs (168 atoms): 324 to 1,745 s each on 16 vCPUs (AMD EPYC, Intel Xeon).", "HSE06 single point in our DFT code, 4 runs (168 atoms): 558 to 1,203 s each on 16 vCPUs (AMD EPYC, Intel Xeon)."]}